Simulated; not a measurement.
{"formula": "MnB4", "space_group": "Pnnm", "property": "electric field gradients and quadrupole couplings", "method": {"name": "r²SCAN", "program": "dft", "known_error": "In our tests on 74 crystals, none a known magnet or with a U, 83 quadrupole couplings lay typically 10% from the measured ones, but small ones can be far off, and in four salts with nearly degenerate d orbitals Fe's Mössbauer splittings were mostly 1.6 to 3 times too large."}, "notes": ["The gradients are for atoms at rest. Vzz is the tensor's principal value of largest size. A coupling is the size of eQVzz/h, for the isotope's tabulated quadrupole moment Q (Stone, IAEA, INDC(NDS)-0833, 2021). A site's number counts its element's sites in the structure's order.", "The gradients are those of the magnetic state, whose order, uneven filling of the orbitals or slight distortion can give a site a gradient or an asymmetry that the structure's symmetry forbids. Where it makes a site's atoms differ, the largest is given. An NQR line leaves out the hyperfine field of that order, which would split it.", "The remaining notes are on the crystal's structure and ground state.", "r²SCAN can give a metal moments that are too large, or that the real one lacks, and can choose the wrong order."], "caution": "Some of these results are doubtful; see the notes after them.", "values": {"sites": {"Mn": {"Vzz_1e21_V_per_m2": -3.43, "asymmetry": 0.11, "isotope": "55Mn", "quadrupole_coupling_size_MHz": 27.4, "highest_NQR_line_MHz": 8.19}, "B1": {"Vzz_1e21_V_per_m2": -0.83, "asymmetry": 0.67, "Vzz_axis": "towards a neighbouring B", "isotope": "11B", "quadrupole_coupling_size_MHz": 0.819, "highest_NQR_line_MHz": 0.44}, "B2": {"Vzz_1e21_V_per_m2": 0.89, "asymmetry": 0.98, "isotope": "11B", "quadrupole_coupling_size_MHz": 0.877, "highest_NQR_line_MHz": 0.504}}}, "structure": {"cell": {"a": 4.594, "b": 5.336, "c": 2.938}, "sites": [["Mn", "2a", 0, 0, 0], ["B", "4g", 0.1665, 0.3691, 0], ["B", "4g", 0.2345, 0.6835, 0]], "relaxed_in": "r²SCAN", "starting_structure": "a calculated one from the Materials Project"}, "ground_state": {"method": "r²SCAN", "program": "dft", "energy_above_hull_meV_per_atom": 0, "magnetic_order": "antiferromagnetic"}, "notes_on_the_results": {"notes": ["By Löwdin's projections, B1's p orbital along the axis of Vzz holds 0.91 electrons, and the two across it 0.77 each on average; B2's p orbital along the axis of Vzz holds 0.72 electrons, and the two across it 0.86 each on average. These counts move charge from anions to cations, so they compare only between sites with like neighbours, and to about 0.03 electron. So small an imbalance says little about the gradient.", "At Mn, a coarser mesh of k-points may change the gradient by up to a quarter, or by 0.04 × 10²¹ V/m² where it is small.", "Where the asymmetry is near 1, Vzz's sign and axis say little."]}, "run_times": {"this_property": ["r²SCAN single point with electric field gradients, 2 runs (10 atoms, spin-polarised): 62 s (2,592 k-points) and 1.9 min (5,280 k-points) on 16 vCPUs (AMD EPYC).", "r²SCAN single point (10 atoms, 1,232 k-points, spin-polarised): 31 s on 16 vCPUs (AMD EPYC).", "Together these used 55 vCPU-minutes."]}}